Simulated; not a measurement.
{"formula": "CaTaO2N", "space_group": "Pmc2_1", "property": "surface energy and band edges", "of": {"face": "(1 0 0)", "terminations": ["CaO, with O at 1.58 Å beneath it as cut", "O, with Ta at 0.40 Å beneath it as cut"]}, "method": {"name": "r²SCAN on a slab, with HSE06 for the band edges that are marked so", "program": "dft", "known_error": "In our tests on ten faces, ionisation energies were on average 0.4 eV off in HSE06 and 0.8 in r²SCAN, and up to 1.1 and 1.7 too low (MgO), and seven faces' affinities 0.3 and 0.4 eV off on average, and up to 0.9 and 1.2; the surface energy is untested."}, "notes": ["The band edges are the crystal's own, and leave out the face's states in the gap, which either side may hold.", "The cut breaks 12.7 Ca–O (2.34 to 2.66 Å), 6.3 Ca–N (2.83 Å) and 6.3 Ta–O (2.01 Å) bonds per nm², for the two new faces together.", "The slab's two sides differ, so its energy and stress are their means, and any pair of numbers is in the order of the terminations.", "The slab is bare and stoichiometric. A learned potential (PET-OMat) chose its cut and starting positions, from which r²SCAN relaxed it, with its middle held. A reconstruction may have been missed.", "The values leave out spin–orbit coupling.", "The remaining notes are on the crystal's structure and ground state.", "The gap in r²SCAN is typically 20 to 30% too narrow, by our tests."], "caution": "The crystal's structure or ground state is in some doubt; see the notes after the results.", "structure": {"cell": {"a": 7.788, "b": 5.559, "c": 5.667}, "sites": [["Ca", "2a", 0, 0.2352, 0], ["Ca", "2b", 0.5, 0.2565, 0.0825], ["Ta", "4c", 0.2543, 0.2645, 0.5469], ["O", "2a", 0, 0.329, 0.5475], ["O", "2b", 0.5, 0.1531, 0.5026], ["O", "4c", 0.2034, 0.0378, 0.2348], ["N", "4c", 0.2953, 0.4643, 0.8154]], "relaxed_in": "r²SCAN", "starting_structure": "a calculated one from the Materials Project", "slab": {"atoms": 60, "thickness_A": 23.4, "surface_cell": {"a": 5.56, "b": 5.67, "gamma": 90.0}}}, "values": {"mean_surface_energy_J_per_m2": 1.51, "ionisation_energy_eV": [3.09, 5.59], "electron_affinity_eV": [1.08, 3.58], "ionisation_energy_hse06_eV": [3.54, 6.0], "electron_affinity_hse06_eV": [0.85, 3.32], "filled_surface_states_above_valence_top_eV": 0.91, "mean_tensile_surface_stress_averaged_over_directions_N_per_m": 1.1, "outer_atoms_move_out_from_slab_middle_A": [{"Ca": -0.27, "O": -0.02}, {"O": -0.04}]}, "ground_state": {"method": "r²SCAN", "program": "dft", "energy_above_hull_meV_per_atom": 1, "magnetic_order": "none"}, "notes_on_the_results": {"notes": ["Another cut of this face gives 1.47 J/m², as the mean of its two sides.", "Another cut of this face gives 1.64 J/m².", "The remaining notes are on the crystal's structure and ground state.", "Learned potentials relaxed some other structures of this formula and put them higher, and DFT didn't calculate them, so one may still be lower."]}, "run_times": {"this_property": ["The learned potential PET-OMat, first guess at the structure, which DFT may not use (20 atoms): 19 s on 4 vCPUs (AMD EPYC).", "The learned potential PET-OMat, screening and relaxations of candidate slabs, 4 runs (at most 128 atoms): from 1.9 min (1 face) to 16 min (12 faces) on 16 vCPUs (AMD EPYC), summing to 26 min.", "r²SCAN relaxation in a fixed cell (40 atoms, 9 k-points, cell with vacuum, 6 steps): 50 s on 4 vCPUs (AMD EPYC 9R45).", "r²SCAN single point, 2 runs: 18 s (20 atoms, 60 k-points) and 41 s (40 atoms, 12 k-points, cell with vacuum) on 4 vCPUs (Intel Xeon 6975P-C).", "r²SCAN relaxation in a fixed cell, 11 runs (cell with vacuum): from 31 s (40 atoms, 9 k-points, 7 steps) to 2.0 min (100 atoms, 6 k-points, 9 steps) on 16 vCPUs (Intel Xeon), summing to 10 min.", "r²SCAN single point, 16 runs (cell with vacuum): from 24 s (60 atoms, 6 k-points) to 1.9 min (100 atoms, 12 k-points) on 16 vCPUs (Intel Xeon), summing to 13 min.", "r²SCAN single point, 7 runs: from 27 s (20 atoms, 63 k-points) to 58 s (40 atoms, 9 k-points, cell with vacuum) on 4 vCPUs (Intel Xeon), summing to 4.8 min.", "r²SCAN single point with band energies, 6 runs (cell with vacuum): from 68 s (60 atoms, 12 k-points, bands at 22 k-points) to 5.0 min (100 atoms, 12 k-points, bands at 18 k-points) on 16 vCPUs (Intel Xeon), summing to 16 min.", "r²SCAN single point with band energies, 2 runs (20 atoms, bands at 1 k-point): 14 s (32 k-points) and 15 s (36 k-points) on 4 vCPUs (Intel Xeon).", "HSE06 single point with band energies (20 atoms, 32 k-points, bands at 1 k-point): 30 s on 16 vCPUs (AMD EPYC).", "HSE06 single point, 6 runs (cell with vacuum): from 64 s (40 atoms, 9 k-points) to 3.6 min (60 atoms, 6 k-points) on 16 vCPUs (Intel Xeon), summing to 11 min.", "Together these used 21 vCPU-hours.", "These runs were for 7 cuts of its faces together."]}}